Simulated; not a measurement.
{"material": "amorphous GeO₂", "defect": "Mo in place of Ge", "method": "These results are calculated by density functional theory, in the hybrid HSE06 unless a key names another functional. The film is modelled by 6 periodic cells, with no surface, which were chosen from 11 for a low energy and a wide gap. First the learned potential PET-MAD-S 1.6 quenched them from the melt at about 60 K/ps, with springs to keep hot anions from pairing. r²SCAN then aged each by keeping whichever of over 100 local disturbances lowered it, and r²SCAN+rVV10 relaxed it to zero stress. Plain r²SCAN then relaxed its atoms once more. Each site is a random Ge atom of a cell. The film only relaxes about the defect, and isn't melted or annealed with it, so an impurity that was there during growth may be bonded otherwise. Our plane-wave PAW DFT code relaxed each charge at fixed volume and spin, first in r²SCAN (500 eV) from distorted starts and from the neighbouring charges' structures, and then in HSE06 (450 eV) from the best of those, at the k-point (¼, ¼, ¼), with Γ too for the band edges. Spin–orbit coupling and zero-point motion are left out. Charged cells have Kumagai and Oba's correction, and vertical levels that of Gake et al., both in our own code, with the film's dielectric constants from perturbation theory in r²SCAN, at Γ in one to three of its cells.", "known_error": "In our tests, mostly on vacancies, H and main-group guests in oxides and nitrides, a site's thermodynamic level in HSE06 moved by 0.05 eV in VASP at the same structures (root mean square), by 0.2 in a cell four times as large, and by 0.2 with 60% more starts, which moved a mean of six sites by 0.1. Most hardly moved, and a few by 1 eV or more. Those starts moved HSE06's vertical levels by 0.4 eV, and formation energies in both HSE06 and r²SCAN by 0.2, apart from two sites in Si₃N₄. Where we compared them, HSE06's gaps of such cells lay from about 1.5 eV under measured ones (SiO₂ and AlN) to about 1 over (Nb₂O₅), so whether a level near an edge is in a real film's gap isn't settled.", "check_against_measurements": "In HSE06, eleven vertical levels in amorphous oxides were 0.9 eV from measured absorption, photoemission and detrapping energies (root mean square), which misses our bar of 0.6, though an absorption also has the attraction that these leave out. The error in a change was 1.2 eV, against 2.1 for predicting none. HSE06's thermodynamic levels in two silicate glasses failed against redox potentials in melts: under 80% of pairs were in order, and changes were worse than predicting none. A melt compensates each charge and these cells don't, and the errors follow the defect's charge, by about 1 eV for each unit.", "definitions": "A level is the Fermi level at which two relaxed charges are equal in energy, whatever barrier lies between them. A vertical level keeps the atoms of its first charge, and has no attraction between electron and hole. Each method's edges are its own highest filled and lowest empty levels of the same cell with nothing added. They can be tail states, and they and the film's own traps can lie on the miscoordinated atoms that a fast quench leaves. U is the level at which a charge gains an electron less that at which it loses one. It is given only at sites where every carrier is on or beside the defect, and the spin on the Mo changes in both steps with no bond between anions made or broken, so its mean needn't be the difference of the mean levels. A carrier counts as spread if under about half of it lies in a sphere of 15 atoms' volume. So small a cell can't hold a shallow, hydrogen-like state. A state with no unpaired electron is spin-restricted. Each method has its own state of each charge, which is the lowest that it found, except that one with a spread carrier has to be 0.7 eV lower to count, and one with a carrier trapped elsewhere 0.5 eV. Charges that weren't tried can be lower, as the film itself can trap further carriers. A bond is any contact within 0.45 Å of the covalent radii's sum that no third atom bridges at over 80°. Formation energies have the Fermi level at the method's own valence edge, and exchange atoms with bcc Mo and Ge. They leave out what the glass itself gained, where undoing the defect shows a gain. If the Mo held all the change, its formal valence would be the charge plus 4. An atom's spin or share is that in its Voronoi cell.", "charges_tried": ["+2", "+1", "0", "−1"], "site": "3 of 6", "place_angstrom": [8.64, 4.11, 6.23], "bonds_of_the_Ge_that_was_there_in_r2scan": "O at 1.73, O at 1.74, O at 1.75, O at 1.77 Å", "the_host_cells_atoms_by_number_of_bonds_in_r2scan": {"Ge": {"4": 36}, "O": {"2": 72}}, "structure_before_relaxing_made_from_the_r2scan_host": {"lattice_angstrom": [[11.871, 0.337, -0.143], [0.337, 11.503, -0.163], [-0.143, -0.163, 11.832]], "positions_angstrom": {"Ge1": [6.49, 5.72, 2.57], "Ge2": [10.63, 5.95, 10.09], "Ge3": [8.66, 0.97, 2.35], "Ge4": [1.53, 6.76, 9.7], "Ge5": [4.38, 7.47, 6.93], "Ge6": [0.75, 2.35, 8.6], "Ge7": [7.07, 1.89, 9.2], "Ge8": [2.0, 2.02, 1.75], "Ge9": [11.28, 3.76, 1.53], "Ge10": [10.43, 9.79, 6.23], "Ge11": [10.94, 9.11, 3.03], "Ge12": [4.74, 0.14, 9.96], "Ge13": [5.95, 2.52, 6.36], "Ge14": [2.96, 2.74, 10.77], "Ge15": [10.2, 1.43, 7.1], "Ge16": [7.87, 9.61, 2.32], "Ge17": [10.35, 2.69, 4.35], "Ge18": [2.46, -0.08, 8.07], "Ge19": [8.98, 5.79, 0.71], "Ge20": [9.36, 3.16, 10.89], "Ge21": [9.09, 7.11, 7.65], "Ge22": [11.99, 11.28, 1.02], "Ge23": [6.32, 7.17, 9.45], "Ge24": [1.17, 9.81, 10.39], "Ge25": [5.7, 9.36, 11.66], "Ge26": [5.48, 4.32, 10.56], "Ge27": [6.53, 2.87, 1.51], "Ge28": [1.08, 4.96, 7.02], "Ge29": [4.41, 2.28, 3.77], "Ge30": [5.75, 7.99, 4.33], "Ge31": [1.73, 9.08, 6.42], "Ge32": [0.99, 6.77, 4.46], "Ge33": [3.48, 6.62, 2.73], "Ge34": [3.84, 4.47, 5.81], "Ge35": [3.2, 8.12, 0.17], "O36": [11.49, 7.48, 3.33], "O37": [11.06, 1.67, 5.58], "O38": [2.1, 1.61, 7.77], "O39": [6.76, 9.13, 3.55], "O40": [5.52, 8.43, 6.01], "O41": [2.46, 7.19, 1.43], "O42": [9.08, 2.77, 7.31], "O43": [4.82, 8.44, 0.72], "O44": [2.28, 10.72, 6.39], "O45": [10.09, 0.27, 1.73], "O46": [4.38, 3.99, 4.21], "O47": [9.88, 4.24, 5.01], "O48": [7.93, 7.46, 8.9], "O49": [0.08, 3.75, 7.76], "O50": [7.67, 6.58, 1.54], "O51": [3.05, 7.05, 10.5], "O52": [8.33, 4.36, -0.11], "O53": [6.54, 6.42, 4.16], "O54": [0.44, 5.8, 10.69], "O55": [4.79, 3.66, 7.03], "O56": [0.74, 8.33, 9.57], "O57": [7.11, 3.57, 5.57], "O58": [8.68, 1.9, 9.9], "O59": [10.59, 2.71, 0.29], "O60": [4.82, 10.84, 11.33], "O61": [4.43, 10.92, 8.32], "O62": [7.86, 1.84, 1.06], "O63": [2.23, 5.81, 3.68], "O64": [4.19, 7.98, 3.56], "O65": [1.06, 0.57, 1.58], "O66": [0.29, 6.03, 5.89], "O67": [5.19, 6.67, 8.23], "O68": [9.32, 8.48, 6.59], "O69": [6.66, 1.46, 7.54], "O70": [6.44, 0.49, 10.02], "O71": [2.78, 1.84, 3.31], "O72": [0.3, 9.51, 2.17], "O73": [10.33, 5.21, 1.71], "O74": [7.35, 9.62, 0.65], "O75": [1.84, 11.0, 9.33], "O76": [2.95, 8.32, 7.47], "O77": [11.46, 2.91, 3.05], "O78": [10.56, 6.72, 8.52], "O79": [6.13, 5.95, 10.69], "O80": [3.72, 4.3, 10.41], "O81": [9.85, 11.31, 6.92], "O82": [3.98, 1.7, 9.82], "O83": [1.92, 5.91, 8.23], "O84": [11.67, 10.81, 11.13], "O85": [1.7, 8.34, 4.85], "O86": [10.59, 10.02, 4.5], "O87": [3.21, 2.17, 0.51], "O88": [3.9, 6.21, 5.83], "O89": [6.46, 3.53, 9.34], "O90": [1.13, 3.53, 1.41], "O91": [9.57, 6.65, 11.31], "O92": [7.99, 11.25, 2.85], "O93": [11.98, 9.39, 6.93], "O94": [5.69, 3.48, 0.15], "O95": [11.3, 1.53, 8.46], "O96": [8.88, 1.99, 3.73], "O97": [5.07, 1.51, 5.2], "O98": [4.82, 5.72, 2.0], "O99": [5.89, 8.75, 10.04], "O100": [9.41, 8.8, 2.23], "O101": [2.19, 4.01, 6.08], "O102": [1.3, 2.78, 10.2], "O103": [5.44, 1.89, 2.43], "O104": [2.25, 9.48, 11.74], "O105": [10.28, 4.25, 9.87], "O106": [7.13, 4.12, 2.59], "O107": [8.41, 5.7, 6.88], "Mo108": [8.64, 4.11, 6.23]}}, "gap_in_hse06_ev": 5.15, "gap_in_r2scan_ev": 3.84, "levels": [{"charges": "+2/+1", "above_valence_edge_in_hse06_ev": 2.14, "below_conduction_edge_in_hse06_ev": 3.01, "above_valence_edge_in_r2scan_ev": 1.47}, {"charges": "+1/0", "above_valence_edge_in_hse06_ev": 3.52, "below_conduction_edge_in_hse06_ev": 1.63, "above_valence_edge_in_r2scan_ev": 2.79}, {"charges": "0/−1", "above_valence_edge_in_hse06_ev": 5.1, "below_conduction_edge_in_hse06_ev": 0.05, "above_valence_edge_in_r2scan_ev": 4.18}], "vertical_levels": [{"from_charge": "+2", "to_charge": "+1", "above_valence_edge_in_hse06_ev": 3.4, "below_conduction_edge_in_hse06_ev": 1.75}, {"from_charge": "+1", "to_charge": "+2", "above_valence_edge_in_hse06_ev": 0.83, "below_conduction_edge_in_hse06_ev": 4.32}, {"from_charge": "+1", "to_charge": "0", "above_valence_edge_in_hse06_ev": 4.69, "below_conduction_edge_in_hse06_ev": 0.46}, {"from_charge": "0", "to_charge": "+1", "above_valence_edge_in_hse06_ev": 2.34, "below_conduction_edge_in_hse06_ev": 2.81}, {"from_charge": "−1", "to_charge": "0", "above_valence_edge_in_hse06_ev": 3.55, "below_conduction_edge_in_hse06_ev": 1.6}], "u_by_charge_in_hse06_ev": {"+1": 1.38, "0": 1.58}, "states_in_hse06": [{"charge": "+2", "unpaired_electrons": 0, "lowest_of_the_charges_tried_at_fermi_levels": "below 2.14 eV", "formation_energy_in_r2scan_ev": -3.59, "correction_included_in_hse06_ev": 1.33, "bonds_of_the_added_Mo": "O at 1.74, O at 1.75, O at 1.76, O at 1.76 Å", "unpaired_electrons_tried_in_either_method": [0], "starts": {"HSE06": 1, "r²SCAN": 7}, "largest_force_ev_per_angstrom": 0.028, "relaxed_positions_of_atoms_that_moved_over_0.15_angstrom": {"Ge13": [5.81, 2.4, 6.4], "Ge15": [10.36, 1.35, 7.07], "Ge17": [10.41, 2.5, 4.19], "Ge21": [9.08, 7.32, 7.76], "O39": [6.89, 9.03, 3.61], "O42": [9.22, 2.84, 7.15], "O45": [10.23, 0.47, 1.87], "O47": [9.8, 4.14, 4.83], "O59": [10.65, 2.79, 0.16], "O68": [9.23, 8.6, 6.62], "O69": [6.81, 1.56, 7.51], "O78": [10.53, 6.86, 8.56], "O105": [10.18, 4.36, 9.78], "O107": [8.62, 5.8, 6.82]}}, {"charge": "+1", "unpaired_electrons": 1, "carriers": "on or beside the defect", "lowest_of_the_charges_tried_at_fermi_levels": "above 2.14 eV and below 3.52 eV", "formation_energy_in_r2scan_ev": -2.13, "correction_included_in_hse06_ev": 0.38, "bonds_of_the_added_Mo": "O at 1.80, O at 1.81, O at 1.82, O at 1.83 Å", "atoms_with_most_spin": [{"atom": "Mo108", "spin": 0.74}], "unpaired_electrons_tried_in_either_method": [1], "starts": {"HSE06": 1, "r²SCAN": 11}, "largest_force_ev_per_angstrom": 0.03, "relaxed_positions_of_atoms_that_moved_over_0.15_angstrom": {"Ge17": [10.51, 2.59, 4.27], "Ge21": [9.07, 7.26, 7.68], "O37": [11.21, 1.67, 5.55], "O42": [9.18, 2.78, 7.13], "O47": [10.05, 4.17, 4.96], "O48": [7.89, 7.22, 8.91], "O68": [9.24, 8.66, 6.68], "O105": [10.18, 4.34, 9.78], "O107": [8.58, 5.95, 6.58], "Mo108": [8.64, 4.2, 6.11]}}, {"charge": "0", "unpaired_electrons": 2, "carriers": "on or beside the defect", "lowest_of_the_charges_tried_at_fermi_levels": "above 3.52 eV and below 5.10 eV", "formation_energy_in_r2scan_ev": 0.66, "bonds_of_the_added_Mo": "O at 1.85, O at 1.87, O at 1.89, O at 1.94 Å", "atoms_with_most_spin": [{"atom": "Mo108", "spin": 1.54}, {"atom": "O42", "spin": 0.12, "from_the_added_atom_angstrom": 1.9, "bonds": "Ge at 1.73, Mo at 1.94 Å"}], "unpaired_electrons_tried_in_either_method": [0, 2], "starts": {"HSE06": 1, "r²SCAN": 14}, "largest_force_ev_per_angstrom": 0.033, "relaxed_positions_of_atoms_that_moved_over_0.15_angstrom": {"Ge13": [5.86, 2.39, 6.33], "Ge21": [9.05, 7.32, 7.73], "O42": [9.04, 2.72, 7.1], "O47": [9.99, 4.17, 4.9], "O55": [4.7, 3.52, 7.0], "O57": [6.96, 3.5, 5.51], "O65": [1.04, 0.57, 1.4], "O68": [9.31, 8.67, 6.68], "O77": [11.43, 2.73, 2.93], "O96": [8.96, 1.87, 3.81], "O97": [4.99, 1.38, 5.18], "O107": [8.4, 6.02, 6.77], "Mo108": [8.54, 4.3, 6.09]}}, {"charge": "−1", "unpaired_electrons": 3, "carriers": "on or beside the defect", "lowest_of_the_charges_tried_at_fermi_levels": "above 5.10 eV", "formation_energy_in_r2scan_ev": 4.84, "correction_included_in_hse06_ev": 0.19, "bonds_of_the_added_Mo": "O at 1.95, O at 1.97, O at 1.98, O at 2.19, O at 2.56 Å", "atoms_with_most_spin": [{"atom": "Mo108", "spin": 2.42}, {"atom": "O57", "spin": 0.12, "from_the_added_atom_angstrom": 1.9, "bonds": "Ge at 1.72, Mo at 1.95 Å"}, {"atom": "O107", "spin": 0.12, "from_the_added_atom_angstrom": 2.0, "bonds": "Ge at 1.70, Mo at 1.97 Å"}, {"atom": "O47", "spin": 0.12, "from_the_added_atom_angstrom": 2.0, "bonds": "Ge at 1.71, Mo at 1.98 Å"}], "other_minima": [{"uncorrected_energy_over_this_in_hse06_ev": 0.13, "unpaired_electrons": 3}, {"uncorrected_energy_over_this_in_hse06_ev": 0.68, "unpaired_electrons": 1, "carriers": "some spread over the cell"}], "unpaired_electrons_tried_in_either_method": [1, 3], "starts": {"HSE06": 3, "r²SCAN": 13}, "largest_force_ev_per_angstrom": 0.018, "relaxed_positions_of_atoms_that_moved_over_0.15_angstrom": {"Ge3": [8.7, 1.08, 2.45], "Ge5": [4.53, 7.4, 6.94], "Ge7": [7.36, 1.69, 8.99], "Ge8": [1.97, 2.2, 1.67], "Ge9": [11.17, 3.87, 1.84], "Ge10": [10.63, 9.62, 6.26], "Ge12": [4.9, 0.14, 9.88], "Ge13": [5.72, 2.22, 6.38], "Ge14": [3.12, 2.84, 10.65], "Ge15": [10.16, 1.2, 7.3], "Ge17": [10.07, 2.89, 4.67], "Ge20": [9.38, 3.08, 11.06], "Ge26": [5.77, 4.22, 10.31], "Ge31": [1.89, 9.0, 6.39], "O36": [11.61, 7.56, 3.23], "O37": [10.73, 1.61, 5.71], "O39": [6.95, 9.1, 3.65], "O40": [5.66, 8.38, 6.02], "O41": [2.46, 7.34, 1.49], "O42": [8.62, 1.98, 7.64], "O45": [10.21, 0.42, 2.0], "O47": [9.64, 4.21, 5.65], "O48": [7.99, 7.85, 8.98], "O55": [4.63, 3.48, 7.0], "O56": [0.62, 8.34, 9.68], "O57": [7.04, 3.14, 5.76], "O58": [8.71, 1.77, 10.21], "O59": [10.56, 2.8, 0.57], "O60": [4.95, 10.94, 11.31], "O65": [1.08, 0.74, 1.37], "O68": [9.43, 8.4, 6.51], "O69": [6.14, 1.19, 7.7], "O70": [6.61, 0.4, 9.97], "O72": [0.4, 9.65, 2.17], "O73": [10.23, 5.34, 1.82], "O75": [1.7, 10.97, 9.26], "O76": [3.11, 8.28, 7.42], "O77": [11.28, 3.24, 3.46], "O78": [10.43, 6.58, 8.5], "O79": [6.42, 5.83, 10.54], "O80": [4.01, 4.27, 10.12], "O81": [10.15, 11.0, 7.2], "O83": [1.8, 6.02, 8.2], "O86": [10.77, 10.0, 4.56], "O87": [3.19, 2.59, 0.5], "O88": [4.07, 6.14, 5.84], "O89": [6.81, 3.45, 9.08], "O90": [1.0, 3.65, 1.63], "O92": [8.09, 11.31, 2.96], "O93": [12.17, 9.11, 6.9], "O94": [5.85, 3.31, -0.13], "O96": [8.77, 2.24, 3.71], "O97": [4.87, 1.35, 5.1], "O99": [5.82, 8.69, 10.17], "O100": [9.52, 8.94, 2.22], "O102": [1.46, 2.91, 10.09], "O106": [7.03, 4.11, 2.45], "O107": [7.98, 5.99, 7.03], "Mo108": [8.22, 4.04, 7.02]}}]}